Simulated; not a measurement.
{"formula": "Sc3Co4Si4", "space_group": "Immm", "property": "relaxed structure and formation energy", "method": {"name": "r²SCAN", "program": "dft", "known_error": "On magnetic metals in our tests, it missed measured formation enthalpies by 0.08 eV per atom and volumes by 2% on average. Its competing phases and elements may have used any of our builds. Put on one zero, their energies agreed within 0.13 meV per atom in nine of ten, but about one magnetic run in fifty ended in another state."}, "notes": ["A learned potential took the relaxation's first steps, and DFT finished it. No distortion of lower symmetry was looked for, except any that an order of spins or orbitals brings, so the crystal may be unstable against one.", "The hull is built from a list of measured and predicted phases of these elements, in the same method. Most of those were relaxed by a learned potential and then loosely by DFT, which in a few left the potential's cell as it was.", "In our tests the cohesive energies of 22 transition metals missed by 0.4 eV per atom on average, and a compound carries its elements' errors in proportion.", "The states at the Fermi level are averaged over about 0.1 eV.", "A label such as Sc1 counts that element's sites, in the structure's order.", "The formation energy is relative to hcp Sc (ferromagnetic in r²SCAN, unlike the real metal; the moments lower that metal by about 40 meV per Sc atom), ferromagnetic fcc Co (lower in r²SCAN than its usual form) and diamond Si.", "Our list of phases has no other structure of this formula, so none was compared.", "r²SCAN puts the magnetic metals Cr, Fe and Co too low in energy beside many of their compounds, so one that has been made can seem unstable, most of all where that element is among its competing phases. In our tests, the formation energies of CoSb, Co₂P, Zr₂Co, HfCo₂, FeGe, FeSi and Cr₃Si lay about 0.1 to 0.2 eV per atom above measured ones, but those of Pt's alloys with Cr or Fe (CrPt₃, FePt, FePt₃ and Fe₃Pt) lay about as far below.", "r²SCAN can give a metal moments that are too large, or that the real one lacks, and can choose the wrong order."], "structure": {"cell": {"a": 3.87, "b": 6.403, "c": 12.581}, "sites": [["Sc", "2a", 0, 0, 0], ["Sc", "4j", 0.5, 0, 0.3744], ["Co", "8l", 0, 0.3132, 0.3244], ["Si", "4h", 0, 0.189, 0.5], ["Si", "4i", 0, 0, 0.223]], "relaxed_in": "r²SCAN", "before_relaxation": {"source": "a calculated one from the Alexandria database", "space_group": "Immm", "cell": {"a": 3.791, "b": 6.495, "c": 12.582}, "sites": [["Sc", "2a", 0, 0, 0], ["Sc", "4j", 0.5, 0, 0.3732], ["Co", "8l", 0, 0.3058, 0.3251], ["Si", "4h", 0, 0.1888, 0.5], ["Si", "4i", 0, 0, 0.2198]]}}, "values": {"formation_energy_eV_per_atom": -0.694, "energy_above_hull_meV_per_atom": 62, "cohesive_energy_eV_per_atom": 5.21, "band_gap_eV": 0.0, "states_at_fermi_level_per_eV_per_atom": 0.46, "unenhanced_sommerfeld_coefficient_mJ_per_K2_per_mol_of_atoms": 1.09, "density_g_per_cm3": 5.14, "volume_Å3_per_atom": 14.17, "magnetic_order": "antiferromagnetic", "kind_of_order_is_decided_in_this_method": true, "net_moment_μB_per_formula_unit": 0.0, "dimensions_of_bonding": 3, "is_polar": false, "nearest_neighbours_Å": {"Co–Si": 2.35, "Sc–Si": 2.72}, "neighbours": {"Sc1": "6 Si (4 at 2.78 and 2 at 2.81 Å), 8 Co at 3.17 Å and 4 Sc at 3.57 Å", "Sc2": "6 Si (2 at 2.72 and 4 at 2.78 Å), 6 Co (2 at 2.77 and 4 at 2.86 Å) and 3 Sc (1 at 3.16 and 2 at 3.57 Å) [2 more Si at 3.43 Å]", "Co": "4 Si (3 at 2.35 and 1 at 2.38 Å), 3 Co (1 at 2.39 and 2 at 2.81 Å) and 5 Sc (1 at 2.77, 2 at 2.86 and 2 at 3.17 Å)", "Si1": "2 Co at 2.35 Å, 1 Si at 2.42 Å and 6 Sc at 2.78 Å", "Si2": "6 Co (4 at 2.35 and 2 at 2.38 Å) and 3 Sc (2 at 2.72 and 1 at 2.81 Å)"}, "lowest_mixture_of_other_formulas": [{"formula": "ScCoSi", "space_group": "Pnma", "share_of_atoms": 0.545, "formation_energy_eV_per_atom": -0.785, "structure_is_from": "the Materials Project"}, {"formula": "ScCo2Si2", "space_group": "I4/mmm", "share_of_atoms": 0.455, "formation_energy_eV_per_atom": -0.72, "structure_is_from": "the Materials Project"}], "energy_above_that_mixture_meV_per_atom": 62}, "notes_on_the_results": {"notes": ["The relaxed crystal is itself among the listed phases, one built by analogy with a form of Sc₃Ni₄Si₄."]}, "run_times": {"relaxation_and_ground_state": ["The learned potential PET-OMat, first guess at the structure, which DFT may not use (11 atoms): 7 s on 4 vCPUs (Intel Xeon).", "r²SCAN single point, 10 runs (11 atoms): from 9 s (72 k-points, spin-polarised) to 57 s (243 k-points, spin-polarised, light settings) on 4 vCPUs (Intel Xeon), summing to 3.6 min.", "r²SCAN single point, 21 runs (spin-polarised): from 9 s (11 atoms, 192 k-points, light settings) to 1.8 min (22 atoms, 384 k-points) on 16 vCPUs, summing to 10 min.", "r²SCAN relaxation, 8 runs (spin-polarised): from 13 s (11 atoms, 240 k-points, 7 steps) to 1.8 min (22 atoms, 5×5×5 k-mesh, 9 steps) on 16 vCPUs, summing to 5.9 min.", "r²SCAN single point, 2 runs (11 atoms, spin-polarised, light settings): 2.8 min (192 k-points) and 4.7 min (243 k-points) on 4 vCPUs (Intel Xeon).", "r²SCAN single point, 5 runs (22 atoms, spin-polarised, light settings): from 46 s (150 k-points) to 2.3 min (120 k-points) on 16 vCPUs (Intel Xeon), summing to 5.9 min.", "r²SCAN single point with band energies (22 atoms, 384 k-points, bands at 241 k-points, spin-polarised): 1.9 min on 16 vCPUs (Intel Xeon).", "Together these used 7.2 vCPU-hours."]}}